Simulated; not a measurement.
{"formula": "CsDyCdSe3", "space_group": "Cmcm", "property": "electric field gradients and quadrupole couplings", "method": {"name": "r²SCAN+rVV10", "program": "our DFT code", "known_error": "In our tests on 74 crystals, 83 quadrupole couplings of various elements lay typically 10% from the measured ones, and within 25% four times in five, though small ones can be far off."}, "notes": ["The gradients are for atoms at rest. Vzz is the tensor's principal value of largest size. A coupling is the size of eQVzz/h, for the isotope's tabulated quadrupole moment Q (Stone, IAEA, INDC(NDS)-0833, 2021). A site's number counts its element's sites in the structure's order.", "Any hyperfine field from the 4f moments of Dy is left out.", "The remaining notes are on the crystal's structure and ground state.", "Dy is calculated as trivalent, with its 4f electrons held in the core, so their moment and levels are left out. Its PAW file is pslibrary's, regenerated with an added f projector that was set by agreement with VASP.", "The gap in r²SCAN+rVV10 is usually too narrow, but the 4f levels that are left out, above all Pr's and Tb's, can really lie inside a wide gap, and make the real one narrower still."], "caution": "Some of these results are doubtful; see the notes after them.", "structure": {"cell": {"a": 4.239, "b": 15.825, "c": 11.058}, "sites": [["Cs", "4c", 0, 0.257, 0.25], ["Dy", "4a", 0, 0, 0], ["Cd", "4c", 0, 0.543, 0.25], ["Se", "4c", 0, 0.9407, 0.25], ["Se", "8f", 0, 0.3792, 0.5439]], "relaxed_in": "r²SCAN+rVV10", "starting_structure": "a measured one from the Crystallography Open Database"}, "values": {"sites": {"Cs": {"Vzz_1e21_V_per_m2": 5.4, "asymmetry": 0.16, "Vzz_axis": "along a", "isotope": "133Cs", "quadrupole_coupling_size_MHz": 0.448, "highest_NQR_line_MHz": 0.096}, "Dy": {"Vzz_1e21_V_per_m2": null}, "Cd": {"Vzz_1e21_V_per_m2": -7.1, "asymmetry": 0.06}, "Se1": {"Vzz_1e21_V_per_m2": -8.21, "asymmetry": 0.81}, "Se2": {"Vzz_1e21_V_per_m2": 16.6, "asymmetry": 0.13}}}, "ground_state": {"method": "r²SCAN+rVV10", "program": "our DFT code", "energy_above_hull_meV_per_atom": 0, "magnetic_order_without_4f_moments": "none"}, "notes_on_the_results": {"notes": ["In 10²¹ V/m², Vzz comes out as +7.88 (asymmetry 0.36) at Dy. That isn't given as a value, since the 4f electrons are frozen as a round shell, which leaves out their own gradient.", "Where the asymmetry is near 1, Vzz's sign and axis say little."]}, "run_times": {"this_property": ["Our DFT code, r²SCAN+rVV10 single point with electric field gradients (12 atoms, 120 k-points): 34 s on 4 vCPUs (AMD EPYC)."]}}